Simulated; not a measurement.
{"formula": "BaNi2As4", "space_group": "Fddd", "property": "Bader charges", "method": {"name": "r²SCAN, with Bader's analysis of the density", "program": "our DFT code", "known_error": "In our tests on over 100 crystals, our DFT code's and VASP's mean charges of an element differed by 0.01 e in the median, and by about 0.3 e at most, in perchlorates, where our DFT code's match a calculation with all the electrons."}, "notes": ["A Bader charge is not an oxidation state: in a salt it's usually smaller, and in an alloy it also counts how the atoms share the space.", "Our own script averages the atoms' charges, and gives any maximum of the density on a bond between two like atoms of a non-metal or metalloid to those atoms.", "Electrons between the atoms, as in an electride, count as an atom's unless the density has a maximum there."], "structure": {"origin_choice": 2, "cell": {"a": 5.662, "b": 10.248, "c": 20.152}, "sites": [["Ba", "8a", 0.125, 0.125, 0.125], ["Ni", "16g", 0.125, 0.125, 0.5043], ["As", "32h", 0.0705, 0.3143, 0.564]], "relaxed_in": "r²SCAN", "starting_structure": "a calculated one, made by putting other elements into a structure from the Materials Project or the Crystallography Open Database and relaxing it with the learned potential PET-OMat"}, "values": {"mean_charges_e": {"Ba": 1.39, "Ni": 0.0, "As": -0.35}, "mean_basin_volumes_Å3": {"Ba": 26.3, "Ni": 14.7, "As": 22.6}}, "ground_state": {"method": "r²SCAN", "program": "our DFT code", "energy_above_hull_meV_per_atom": 36, "magnetic_order": "none"}, "run_times": {"this_property": ["Our DFT code, r²SCAN single point with Bader charges (14 atoms, 320 k-points): 20 s on 16 vCPUs (AMD EPYC)."]}}